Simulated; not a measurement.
{"formula": "KCu4AsS4", "space_group": "P2_1", "property": "point defect", "of": {"defect": "Co on As's site"}, "method": {"name": "r²SCAN supercell at one k-point, searched from several starting structures in PBEsol, corrected for its size, and set against HSE06's band edges", "program": "VASP 6.6.1, with our DFT code for the band edges and the permittivity, and pydefect 0.10.1 for the correction", "known_error": "Twenty-nine levels of Ti to Cu, nearly all in tetrahedral semiconductors, were 0.2 eV from measured ones on average, but both in gaps of over 3.5 eV were 0.8 too high; formation energies were 0.5 eV off for Schottky and Frenkel pairs, nearly all in halides, and a like calculation of neutral oxygen vacancies was 0.8 eV off."}, "notes": ["Charges from +2 to −2 were calculated, in a supercell of 80 atoms whose images lie 12.1 Å apart. There, at one mean-value k-point, away from Γ, VASP relaxed 28 defect structures with PBEsol, and then, with r²SCAN, the best at each charge that the defect held. A relaxation stops, often at its first step in the second functional, once it is predicted to gain under 4 meV more in the first or 8 meV in the second, and that gain is counted. One that runs out of steps may have up to 50 meV left. The size correction (after Kumagai and Oba) uses a static permittivity of 9.0 to 13.6 by axis.", "An electron that might trap itself beside it wasn't sought. Only the nearest neighbours are listed, so longer bonds may be left out.", "The remaining notes are on the crystal's structure and ground state.", "r²SCAN puts Cu's and Ag's filled d levels too high, so such a compound's gap is typically 0.6 to 1.1 eV too narrow, and can close."], "caution": "Some of these results are doubtful; see the notes after them.", "structure": {"cell": {"a": 6.498, "b": 6.388, "c": 9.571, "beta": 102.97}, "sites": [["K", "2a", 0.1749, 0, 0.1363], ["Cu", "2a", 0.1347, 0.4907, 0.3889], ["Cu", "2a", 0.2065, 0.143, 0.5462], ["Cu", "2a", 0.4242, 0.1156, 0.8739], ["Cu", "2a", 0.48, 0.8543, 0.514], ["As", "2a", 0.3014, 0.6392, 0.7474], ["S", "2a", 0.0375, 0.4421, 0.6017], ["S", "2a", 0.1138, 0.9059, 0.8082], ["S", "2a", 0.3438, 0.4379, 0.9481], ["S", "2a", 0.4391, 0.622, 0.341]], "relaxed_in": "r²SCAN", "starting_structure": "a measured one from the Crystallography Open Database"}, "values": {"host_band_gap_eV": 2.25, "stable_charges": [0, -1, -2], "further_charges_may_be_stable": true, "transition_levels": [{"charges": "0/-1", "above_valence_band_eV": 1.16, "below_conduction_band_eV": 1.09}, {"charges": "-1/-2", "above_valence_band_eV": 2.05, "below_conduction_band_eV": 0.2}], "formation_energy_with_fermi_level_at_valence_band_top_eV": {"0": 1.6, "-1": 2.76, "-2": 4.81}, "formation_energy_with_fermi_level_in_mid_gap_eV": 1.6, "growth_for_these_energies": {"favours_the_defect": "most", "chemical_potentials_from_elements_at_0_K_eV": {"Co": -1.04, "As": -0.03}, "in_equilibrium_with": ["the phases into which the crystal would decompose, in its place", "solid Cu₉As₄S₁₂ (structure by analogy)", "solid CuAsS from the Materials Project", "solid KCu₂S₂ from the Materials Project", "solid KCu₃S₂ (structure by analogy)", "solid CoAs₃ from the Materials Project"]}, "unpaired_electrons": {"0": null, "-1": 3, "-2": 2}, "capture_of_a_carrier": {"charge_before": -1, "captures": "hole", "zero_phonon_line_eV": 1.15, "relaxation_energy_eV": 0.16, "mean_phonon_energy_meV": 28, "huang_rhys_factor": 5.8, "classical_barrier_to_nonradiative_capture_eV": 1.51, "emission_peak_if_radiative_eV": 0.99, "emission_width_at_300_K_eV": 0.23}}, "ground_state": {"method": "r²SCAN", "program": "our DFT code", "energy_above_hull_meV_per_atom": 21, "magnetic_order": "none"}, "notes_on_the_results": {"notes": ["Aligned by the mean electrostatic potential, HSE06's valence-band top lies 0.67 eV below r²SCAN's, and its conduction-band bottom 0.13 eV above r²SCAN's, whose gap is 1.44 eV with the supercell's settings. Unless it is said below, a deep level stays put while those edges move, so its depth changes by that edge's shift.", "It isn't clear whether one of its orbitals shifts with a band edge from r²SCAN to HSE06, which leaves its donor level (between 1.70 and 2.25 eV below the conduction-band bottom) unsettled.", "At a charge of 0, with four unpaired electrons and 66% of the atoms' spin on one Co, it has 3 S at 2.14 to 2.20 Å, where As had 3 S at 2.25 to 2.32 Å, and lies 0.6 Å off the site. At a charge of −1, with three unpaired electrons and 81% of the atoms' spin on one Co, it has 3 S at 2.18 to 2.24 Å, where As had 3 S at 2.25 to 2.32 Å, and lies 0.7 Å off the site. At a charge of −2, with two unpaired electrons and 86% of the atoms' spin on one Co, it has 3 S at 2.24 to 2.27 Å and 1 Cu at 2.65 Å, where As had 3 S at 2.25 to 2.32 Å, and lies 0.3 Å off the site.", "These energies put the crystal 21 meV per atom above its competing phases of other formulas, which is within the functional's error, so it is taken as level with them, which narrows the chemical potentials' range or fixes them.", "At a charge of −1 the defect can capture a hole from the valence-band top, which frees 1.15 eV. The atoms then move, by 2.4 amu^½ Å in mass-weighted distance, and give 0.16 eV to phonons, so the emission peaks at 0.99 eV. Of that relaxation, 0.07 eV is the correction for the cell's size, mostly for the ions' polarisation beyond it. The motion and its forces are only those within the cell. By the forces that set off that motion, the phonons' mean energy is 28 meV, and so the Huang–Rhys factor is 5.8. That makes the band 0.16 eV wide at half its height in the cold, and 0.23 eV at 300 K. The two states' parabolas cross 1.5 eV up, which is the classical barrier to capture without light. Any error in HSE06's gap passes into these energies. Stiff modes rule the phonons' mean energy, so the Huang–Rhys factor is a lower bound. This isn't the light of a transition within Co's own d or f shells, which wasn't calculated. In our tests in GaN, this method's emission peaks were 0.15 to 0.9 eV too low.", "Where Co has a partly filled d or f shell, its levels are less sure, since r²SCAN misplaces such a shell. The spin isn't settled, since with two unpaired electrons the charge of 0 lies only about 0.12 eV higher than with four. That near the conduction-band bottom, and at so high a charge, (−1/−2) may not lie in the gap at all, given the error of the correction for the cell's size.", "These further numbers aren't settled. A state at a charge of +2 isn't counted, since some of the charge is in a band. If it is counted, then by r²SCAN's own states, at +2, +1, 0, −1 and −2, (+2/0) lies 0.12 eV above the valence-band top. A carrier in a wide orbital is counted from its band edge there, and moves with it from r²SCAN to HSE06. The energy of so spread a hole depends on the cell. At its one k-point, the perfect crystal's highest filled level lies 0.08 eV below the valence-band top.", "These numbers aren't settled, and are only for information. With the Fermi level at the valence-band top, the formation energy came out at 1.73 eV at a charge of +1."]}, "run_times": {"this_property": ["Our DFT code, r²SCAN single point (20 atoms, 24 k-points): 24 s on 4 vCPUs (AMD EPYC).", "Our DFT code, HSE06 single point with band energies (20 atoms, 48 k-points, bands at 4 k-points): 4.7 min on 32 vCPUs (AMD EPYC).", "Our DFT code, r²SCAN single point with band energies (20 atoms, 48 k-points, bands at 4 k-points): 16 s on 4 vCPUs (AMD EPYC).", "Our DFT code, r²SCAN DFPT Γ-point phonons, permittivity and Born charges with their ground state (20 atoms, 60 k-points, further k-points of its own for the field's response): 3.3 min on 16 vCPUs (AMD EPYC).", "pydefect, finite-size charge corrections, 28 runs: 2 to 3 s each on 4 vCPUs, summing to 68 s.", "Its runs, timed or not, include those on the perfect crystal, and any on an element, but not those behind its hull of competing phases."]}}